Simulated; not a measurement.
{"formula": "SrSi7P10", "space_group": "P1", "property": "point defect", "of": {"defect": "La on Sr's site"}, "method": {"name": "HSE06 supercell at one k-point, with the atoms held where r²SCAN left them after a search in PBEsol, and corrected for its size", "program": "VASP 6.6.1, with our DFT code for the band gap and the permittivities, and pydefect 0.10.1 for the correction", "known_error": "Twenty donors' levels were 0.13 eV from measured ones on average, but the eight deeper than 0.1 eV were 0.3 off and the worst 1.2."}, "notes": ["Charges from +1 to −1 were calculated, in a supercell of 54 atoms whose images lie 9.5 Å apart. There, at one mean-value k-point, away from Γ, VASP relaxed ten defect structures with PBEsol, and then, with r²SCAN, the best at each charge that the defect held. A relaxation stops, often at its first step in the second functional, once it is predicted to gain under 4 meV more in the first or 8 meV in the second, and that gain is counted. One that runs out of steps may have up to 50 meV left. The size correction (after Kumagai and Oba) uses a static permittivity of 14.8 to 19.0 by axis.", "Only the nearest neighbours are listed, so longer bonds may be left out."], "caution": "Some of these results are doubtful; see the notes after them.", "values": {"host_band_gap_eV": 1.36, "stable_charges": [1, 0], "transition_levels": [{"charges": "+1/0", "above_valence_band_eV": null, "below_conduction_band_eV": null}]}, "structure": {"cell": {"a": 6.185, "b": 8.095, "c": 8.193, "alpha": 106.77, "beta": 99.14, "gamma": 105.19}, "sites": [["Sr", "1a", -0.0001, 0.0031, 0.0009], ["Si", "1a", 0.0431, 0.8233, 0.4481], ["Si", "1a", 0.2342, 0.5837, 0.0865], ["Si", "1a", 0.4197, 0.2963, 0.7406], ["Si", "1a", 0.4875, 0.6384, 0.5226], ["Si", "1a", 0.5702, 0.0096, 0.363], ["Si", "1a", 0.6662, 0.3803, 0.1713], ["Si", "1a", 0.9501, 0.4617, 0.6196], ["P", "1a", 0.1027, 0.3513, 0.8182], ["P", "1a", 0.2136, 0.7252, 0.6468], ["P", "1a", 0.28, 0.092, 0.4569], ["P", "1a", 0.3508, 0.4269, 0.2509], ["P", "1a", 0.443, 0.8462, 0.081], ["P", "1a", 0.5452, 0.1608, 0.9139], ["P", "1a", 0.6722, 0.5546, 0.7285], ["P", "1a", 0.7579, 0.9046, 0.5586], ["P", "1a", 0.8392, 0.2518, 0.3473], ["P", "1a", 0.9161, 0.6389, 0.1644]], "relaxed_in": "r²SCAN", "starting_structure": "a calculated one from the Open Quantum Materials Database"}, "ground_state": {"method": "r²SCAN", "program": "our DFT code", "energy_above_hull_meV_per_atom": 0, "magnetic_order": "none"}, "notes_on_the_results": {"notes": ["VASP then ran HSE06 on three of the defect's structures and on the perfect cell, with the atoms held. Those are the states that were stable in r²SCAN or might become so, and the hybrid hasn't tested any other charge. The valence-band top is the perfect cell's highest level, moved by r²SCAN's step from its k-point to the true top, and the gap of 1.4 eV is HSE06's by our DFT code.", "A carrier is widely spread in the hybrid. In so small a cell its exchange with itself and the size correction then make its level too deep, so that isn't settled.", "As the Fermi level rises through the gap, the defect's charge goes from +1 to 0. (+1/0) isn't settled, and came out 1.27 eV above the valence-band top and 0.09 eV below the conduction-band bottom. No negative state was found to be stable in the gap (though the crossing (0/−1) lies only 0.07 eV inside the conduction band).", "Counting from the valence-band top, the study from r²SCAN's energies, in the same gap, has (+1/0) at 1.33 eV.", "At a charge of +1, it has 12 P at 3.23 to 3.81 Å, where Sr had 12 P at 3.36 to 3.77 Å. At a charge of 0, with one unpaired electron, it has 12 P at 3.12 to 3.94 Å, where Sr had 12 P at 3.36 to 3.77 Å, and lies 0.3 Å off the site.", "At a charge of 0 a carrier has a wide orbital, which in so small a cell gains up to 0.12 eV too much by exchange with itself, so it may be bound that much less.", "Where La has a partly filled d or f shell, its levels are less sure, since its structures and spins are r²SCAN's, and a hybrid too can misplace such a shell. At a charge of −1 the extra electrons spread widely from each of the search's usual starting structures that settled in PBEsol, whose conduction band lies too low. So four distorted starting structures were relaxed again at a k-point where that band lies 0.42 eV higher. None gave a settled structure with those electrons localised in the gap. A DX centre isn't ruled out.", "The remaining notes are on the crystal's structure and ground state.", "At its size, the gap in r²SCAN is typically 20 to 40% too narrow, by our tests, and can be under half the real one."]}, "run_times": {"this_property": ["Our DFT code, r²SCAN single point (18 atoms, 36 k-points): 31 s on 4 vCPUs (AMD EPYC).", "Our DFT code, HSE06 single point with band energies (18 atoms, 45 k-points, bands at 5 k-points): 3.4 min on 32 vCPUs (AMD EPYC).", "Our DFT code, r²SCAN single point with band energies (18 atoms, 60 k-points, bands at 4 k-points): 13 s on 16 vCPUs (AMD EPYC).", "Our DFT code, r²SCAN DFPT Γ-point phonons, permittivity and Born charges with their ground state (18 atoms, 80 k-points, further k-points of its own for the field's response): 3.3 min on 16 vCPUs (AMD EPYC).", "pydefect, finite-size charge corrections, 11 runs: 2 to 3 s each on 4 vCPUs (AMD EPYC), summing to 30 s.", "Its runs, timed or not, include those on the perfect crystal, and the semilocal search for the defect's structures."]}}